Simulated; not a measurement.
{"title": "The residual resistivity of WSi2 (C11b) with Ge on sites of Si, 3.2 for each 100 of all its sites, which is 5% of its Si sites: a null result", "composition, at.%": {"W": 33.3, "Si": 63.5, "Ge": 3.2}, "the perfect crystal": "WSi2 (C11b), I4/mmm (139)", "series": ["The residual resistivity of WSi2 (C11b) with Ge on sites of Si", "The residual resistivity of WSi2 (C11b) with defects, about 3 for each 100 of all the crystal's sites", "The residual resistivity of silicides with Ge on sites of Si, about 3 for each 100 of all the crystal's sites"], "method": "The Kubo–Greenwood formula, summed by our own script on the levels and velocities of plane-wave PAW DFT in VASP 6.6.1, in r²SCAN, PBEsol and LDA, all on structures that PBEsol relaxed at 400 eV on 2×2×2 k-points. Each method has one self-consistent run on each cell, on 8 other inequivalent k-points, at 400 eV, with a Gaussian smearing of 0.1 eV and the PBE PAW datasets Si, Ge and W. The runs have no spin, and no moments were tried. A periodic cell conducts perfectly by itself, so each one's conductivity, as a mean over directions, was summed with an added scattering rate η of 0.1 to 0.5 eV (a Lorentzian's half width), and fitted to 1/(ρ + aη) + cη. The result is the cells' mean ρ, and the extrapolation is our own. The atoms are at rest, so it leaves out phonons, as well as grain boundaries, surfaces, spin–orbit coupling and localisation beyond the cell.", "structures found by": "Three supercells of different shapes each had 63 W and 126 Si sites. In each, 6 random Si atoms were replaced by Ge. Each cell was shaken and relaxed on the learned potential PET-MAD, and PBEsol then relaxed its atoms and its cell. The disorder is frozen in, and wasn't annealed. We didn't calculate whether the crystal would hold so much, or would hold it in this form, so a real film may instead have other defects, clusters or a second phase.", "our tests": "We compared about 680 of our results with about 3 defects for each 100 sites, in PBEsol, with the dilute limit by another method and program, which they needn't match exactly. In hosts with ample carriers, about 530 defects with no spin gave a median of 0.99 times that limit, with four fifths between 0.78 and 1.22 times, and all between 0.3 and 2.5. Another 70 weak scatterers, whose limit is under 5 µΩ·cm, gave 0.8 to 2.3 times, and 34 that were run with spin 0.2 to 1.9. In semimetals and other hosts with few carriers, 46 gave 0.1 to 3.3 times. That leaves out the cases that we call unresolved and ten whose guests lay in another place, and no larger amount was compared. The functionals share these errors, so their spread is no bound on them.", "lab check": "This method narrowly passed its lab check on crystals. r²SCAN (or PBEsol, for three with moments) was off by a factor of 1.32 on average, where our limit for passing is 1.35, against the measured residual resistivities of 21 crystals with 2 to 26% of vacancies or solutes. It gave 0.6 to 1.3 times the measured value, but 3.5 times for one nitride whose perfect crystal is unstable. It put in the right order all ten pairs that differ only in amount, and whose measured values differ by over 20%. None had interstitials or exchanged atoms, and none was of NiAl, TiN, Ru, Mo, Rh or Ir.", "results": {"r²SCAN": {"the residual resistivity, in µΩ·cm": null, "what the fit gave, which isn't to be taken as the resistivity, µΩ·cm": 1.7, "the same for the perfect crystal, which should give zero, µΩ·cm": 1.3, "states at the Fermi level, per eV and atom": 0.083, "the perfect crystal's states there": 0.069}, "PBEsol": {"the residual resistivity, in µΩ·cm": null, "what the fit gave, which isn't to be taken as the resistivity, µΩ·cm": 1.5, "the same for the perfect crystal, which should give zero, µΩ·cm": 1.2, "states at the Fermi level, per eV and atom": 0.095, "the perfect crystal's states there": 0.073}, "LDA": {"the residual resistivity, in µΩ·cm": null, "what the fit gave, which isn't to be taken as the resistivity, µΩ·cm": 1.6, "the same for the perfect crystal, which should give zero, µΩ·cm": 1.2, "states at the Fermi level, per eV and atom": 0.096, "the perfect crystal's states there": 0.074}}, "each element's rough share of the states at the Fermi level within the atoms' spheres, in r²SCAN, %": {"W": 82, "Si": 16, "Ge": 1}, "the relaxed cells, in PBEsol": {"density, g/cm³": 10.1, "the perfect crystal's density, g/cm³": 9.95, "swelling over the perfect crystal with as many sites, % by volume (unsure by 0.5 points or more)": 0.6, "the largest principal strain of any cell against the perfect crystal, at equal volumes, % (unsure by up to 2 points)": 0.1, "rms move of the atoms from their sites, Å": 0.02, "shortest and typical distance from an atom of the first element to the nearest of the second, Å": {"Ge–Ge": [2.66, 5.16], "Ge–W": [2.62, 2.63], "Ge–Si": [2.61, 2.62], "W–W": [3.18, 3.2], "W–Si": [2.57, 2.6], "Si–Si": [2.57, 2.59]}}, "the first cell": {"vectors, Å": [[-11.223, 4.81, 3.914], [6.414, 9.622, 7.829], [1.604, 8.02, -11.746]], "atoms, Å": [["Si", 1.6, 8.02, -9.12], ["Si", 1.6, 8.02, -6.53], ["Si", -1.6, 11.22, -9.13], ["Si", -1.58, 11.24, -6.55], ["Si", -1.6, 4.81, -1.29], ["Si", -1.6, 4.81, 1.29], ["Si", 0.0, 6.41, -5.21], ["Si", 0.0, 6.41, -2.62], ["Si", 1.6, 11.22, -9.13], ["Si", 1.6, 11.22, -6.54], ["Si", 1.6, 4.81, -1.3], ["Si", 1.6, 4.81, 1.29], ["Si", -6.42, 12.83, -5.21], ["Si", -6.42, 12.83, -2.62], ["Si", -6.41, 6.42, 2.62], ["Si", -6.41, 6.41, 5.21], ["Si", -4.81, 8.02, -1.29], ["Si", -4.81, 8.02, 1.29], ["Si", -3.21, 9.63, -2.6], ["Si", -3.21, 12.83, -5.21], ["Si", -3.21, 12.83, -2.62], ["Si", -3.2, 6.41, 2.62], ["Si", -3.2, 6.41, 5.21], ["Si", -1.6, 8.02, -1.29], ["Si", -1.6, 8.02, 1.3], ["Si", 0.0, 9.62, -5.21], ["Si", 0.0, 9.62, -2.62], ["Si", 0.0, 12.83, -5.21], ["Si", 0.0, 12.83, -2.62], ["Si", 0.0, 6.41, 2.62], ["Si", 0.0, 6.41, 5.21], ["Si", 1.6, 8.02, -1.3], ["Si", 1.58, 8.01, 1.28], ["Si", 3.21, 9.62, -5.21], ["Si", 3.21, 9.62, -2.63], ["Si", 3.19, 12.81, -5.2], ["Si", 3.21, 12.83, -2.62], ["Si", 3.18, 6.43, 2.62], ["Si", -8.02, 11.23, -1.3], ["Si", -8.02, 11.23, 1.29], ["Si", -6.43, 16.02, -5.2], ["Si", -6.41, 16.03, -2.62], ["Si", -6.41, 9.62, 2.6], ["Si", -4.81, 11.23, -1.3], ["Si", -4.81, 11.23, 1.29], ["Si", -3.19, 16.01, -5.2], ["Si", -3.2, 16.03, -2.62], ["Si", -3.21, 9.62, 2.62], ["Si", -3.21, 9.62, 5.2], ["Si", -1.6, 11.23, -1.3], ["Si", -1.6, 11.23, 1.29], ["Si", 0.0, 16.03, -5.21], ["Si", 0.0, 16.03, -2.62], ["Si", 0.0, 9.62, 2.62], ["Si", 0.0, 9.62, 5.21], ["Si", 1.6, 11.23, -1.3], ["Si", 1.58, 11.25, 1.28], ["Si", 3.19, 16.05, -5.2], ["Si", 3.21, 16.03, -2.62], ["Si", 3.21, 9.62, 5.22], ["Si", 4.81, 11.23, -1.3], ["Si", 4.83, 11.25, 1.28], ["Si", 6.44, 16.05, -5.2], ["Si", 6.41, 16.04, -2.62], ["Si", -6.41, 12.83, 2.61], ["Si", -6.39, 12.81, 5.19], ["Si", -4.81, 14.43, -1.3], ["Si", -4.81, 14.43, 1.29], ["Si", -4.79, 17.62, -1.28], ["Si", -4.81, 17.64, 1.3], ["Si", -4.8, 11.22, 6.56], ["Si", -3.2, 19.24, -2.61], ["Si", -3.21, 12.83, 2.6], ["Si", -1.6, 14.43, -1.3], ["Si", -1.6, 14.43, 1.29], ["Si", -1.6, 17.64, -1.3], ["Si", -1.6, 17.64, 1.29], ["Si", -1.59, 11.2, 6.55], ["Si", -1.6, 11.22, 9.13], ["Si", 0.0, 12.84, 2.62], ["Si", -0.02, 12.81, 5.2], ["Si", 1.6, 14.43, -1.3], ["Si", 1.6, 14.44, 1.29], ["Si", 1.61, 17.64, -1.3], ["Si", 1.59, 17.62, 1.28], ["Si", 1.6, 11.23, 6.54], ["Si", 1.6, 11.22, 9.12], ["Si", 3.21, 12.83, 2.62], ["Si", 3.23, 12.81, 5.2], ["Si", 4.81, 14.43, -1.29], ["Si", 4.81, 14.44, 1.29], ["Si", 4.81, 17.64, -1.3], ["Si", -1.58, 8.0, -6.55], ["Si", 4.82, 11.22, 6.54], ["Si", -1.6, 1.6, 1.3], ["Si", 6.42, 12.84, 2.62], ["Si", 0.0, 3.21, -2.62], ["Si", -4.82, 14.46, 6.54], ["Si", -4.8, 14.43, 9.13], ["Si", -3.21, 16.04, 2.62], ["Si", -3.2, 16.04, 5.21], ["Si", -1.6, 20.85, -1.29], ["Si", -8.02, 11.23, -6.53], ["Si", -1.58, 14.45, 6.55], ["Si", -8.01, 4.81, 1.3], ["Si", 0.0, 16.04, 2.61], ["Si", -0.02, 16.06, 5.2], ["Si", -4.81, 11.22, -9.13], ["Si", -4.83, 11.25, -6.55], ["Si", -4.81, 4.81, 1.31], ["Si", -3.21, 6.41, -5.21], ["Si", -3.19, 6.44, -2.63], ["Si", -3.2, 19.25, 2.62], ["Si", -9.62, 9.62, -2.62], ["Si", -9.62, 6.41, 2.62], ["Si", -9.62, 6.41, 5.21], ["Si", -8.02, 8.03, -1.29], ["Si", -8.02, 8.02, 1.3], ["Si", -6.41, 9.63, -5.21], ["Si", -6.41, 9.63, -2.62], ["Ge", -3.21, 9.62, -5.23], ["Ge", 4.81, 14.43, -6.52], ["Ge", -6.42, 9.62, 5.22], ["Ge", 3.21, 9.63, 2.6], ["Ge", -3.2, 12.83, 5.22], ["Ge", -4.81, 4.81, -1.31], ["W", 1.61, 8.02, -11.74], ["W", -3.2, 3.2, 0.01], ["W", -1.6, 4.81, -3.91], ["W", 0.0, 6.42, -7.83], ["W", 0.0, 3.21, 0.0], ["W", 1.6, 4.81, -3.91], ["W", -8.02, 4.81, 3.91], ["W", -6.42, 6.43, 0.01], ["W", -4.82, 8.01, -3.9], ["W", -3.21, 9.62, -7.86], ["W", -3.21, 12.83, -7.83], ["W", -3.19, 6.43, 0.01], ["W", -1.59, 8.01, -3.91], ["W", 0.0, 9.62, -7.83], ["W", -1.6, 4.81, 3.91], ["W", 0.0, 6.41, 0.0], ["W", 1.6, 8.02, -3.92], ["W", 3.2, 9.62, -7.83], ["W", 3.19, 12.82, -7.84], ["W", 3.19, 6.43, -0.01], ["W", -8.02, 11.23, -3.92], ["W", -8.03, 8.01, 3.9], ["W", -6.42, 9.62, 0.0], ["W", -4.82, 11.24, -3.91], ["W", -4.8, 8.0, 3.9], ["W", -3.21, 9.62, 0.0], ["W", -1.59, 11.24, -3.91], ["W", -1.6, 8.02, 3.92], ["W", 0.0, 9.62, 0.0], ["W", 1.6, 11.23, -3.91], ["W", 1.58, 8.02, 3.92], ["W", 3.2, 9.63, -0.03], ["W", 4.81, 11.23, -3.92], ["W", -6.39, 12.83, 7.83], ["W", -6.41, 12.83, 0.0], ["W", -4.81, 14.43, -3.92], ["W", -4.8, 17.62, -3.9], ["W", -4.81, 11.22, 3.89], ["W", -3.21, 12.83, 0.0], ["W", -1.6, 14.43, -3.91], ["W", -1.6, 17.64, -3.92], ["W", -1.59, 11.21, 3.9], ["W", 0.0, 12.83, 0.0], ["W", 1.6, 14.43, -3.92], ["W", 1.6, 17.64, -3.91], ["W", 1.59, 11.24, 3.93], ["W", 3.21, 12.83, 0.0], ["W", 4.81, 14.43, -3.89], ["W", 4.81, 17.64, -3.92], ["W", 4.82, 11.24, 3.92], ["W", 6.42, 12.84, 0.0], ["W", -4.82, 14.45, 3.9], ["W", -3.2, 16.03, 0.0], ["W", -3.2, 12.83, 7.86], ["W", -1.59, 14.45, 3.9], ["W", 0.0, 16.04, -0.01], ["W", -0.01, 12.82, 7.84], ["W", 1.6, 14.44, 3.89], ["W", 3.21, 16.04, 0.0], ["W", -3.2, 19.24, 0.0], ["W", -3.21, 16.04, 7.83], ["W", -1.61, 17.65, 3.91], ["W", 0.0, 19.24, 0.0]]}, "notes_on_the_results": {"doubts": ["This method couldn't resolve the resistivity, so none is given. The perfect crystal should give zero, but on average over the functionals it gives over half as much as these cells, as the fit can take low transitions between a crystal's own bands for scattering."]}, "run_times": ["relaxations with the learned potential PET-MAD, and not DFT, 4 runs (189 atoms): 39 to 42 s each on 4 vCPUs (AMD EPYC).", "PBEsol relaxation, in VASP, 4 runs (189 atoms): 184 to 386 s each on 32 vCPUs (AMD EPYC, Intel Xeon).", "r²SCAN single point with optical matrix elements, in VASP, 6 runs (189 atoms): 702 to 1,507 s each on 32 vCPUs (AMD EPYC, Intel Xeon).", "PBEsol single point with optical matrix elements, in VASP, 6 runs (189 atoms): 388 to 860 s each on 32 vCPUs (AMD EPYC, Intel Xeon).", "LDA single point with optical matrix elements, in VASP, 6 runs (189 atoms): 530 to 965 s each on 32 vCPUs (AMD EPYC, Intel Xeon)."]}